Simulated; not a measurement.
{"material": "amorphous Ta₅₃Ti₃₆Ge₁₁ oxide", "family": "optical oxide films and glasses", "design": {"base": "Ta", "second": "Ti", "second_percent": 36, "third": "Ge", "third_percent": 11, "fourth": null, "fourth_percent": 0}, "nominal_atomic_percent": {"Ge": 3.37, "O": 69.37, "Ta": 16.23, "Ti": 11.03}, "method": "One cell of this glass, which learned potentials quenched from the melt and DFT then relaxed. One cell's values scatter about the glass's. Springs kept the hot anions from pairing. So fast a quench leaves more disorder than a real glass has, and the composition may really crystallise or unmix. VASP then calculated the cells in r²SCAN+rVV10 at one k-point, without spin. A cell counts as relaxed if no force is over 0.15 eV/Å. A learned potential proposes how the ions follow a strain or a field, and directions in which it slides are pinned. That can leave one cell's modulus a fifth too high. The moduli are Voigt's averages, an upper bound. Neighbours are counted within 1.32 times the cation's usual distance to its three nearest anions, and their means are over the cations. The mean bond length averages each kind of bond's median. The formation energy is from the elements' crystals and molecules, whose runs had their own cutoff and k-meshes, with no correction. The electrons' responses are plain r²SCAN's. The spectrum is of independent electrons on a finer mesh, with the empty bands raised by HSE06's shift. Tauc's line is fitted where α is 30,000 to 200,000 per cm, and no gap is given where it ends well below the cells' lowest transitions. The index is at 633 nm, from ε∞ in a finite field, with that spectrum's dispersion.", "check_against_measurements": {"summary": "Against measurements on dense films and bulk glasses of oxides and oxynitrides, this method's mean error, and its root-mean-square error in a change, were: density 1% low and 5% (45 cases); Young's modulus 18% low and 21% (29 cases); index 1% high and 3% (34 cases); dielectric constant κ 3% low and 37% (76 cases); Tauc gap 13% low and 23% (31 cases, and 1 with no value). Over amorphous materials of all sorts, they were 1% high and 2% for 50 bond lengths, and 1% high and 13% for 53 coordination numbers. No formation energy or thermal conductivity was compared.", "properties": {"density": {"bar": "met", "least_change_taken_as_resolved": "12%"}, "Young's modulus": {"bar": "missed, with an error in a change of 21% (23% among films), against a bar of 11% and 64% for predicting no change", "least_change_taken_as_resolved": "26%"}, "refractive index": {"bar": "missed, with an error in a change of 4.1% among films, against a bar of 3.5% and 19% for predicting no change", "least_change_taken_as_resolved": "7%"}, "dielectric constant κ": {"bar": "missed, with an error in a change of 37% (45% among films), against a bar of 15% and 90% for predicting no change", "least_change_taken_as_resolved": "57%"}, "Tauc gap": {"bar": "missed, with an error in a change of 23%, against a bar of 9% and 39% for predicting no change", "least_change_taken_as_resolved": "26%"}, "mean bond length": {"bar": "missed, with an error in a change of 2.7% among films, against a bar of 2% and 22% for predicting no change", "least_change_taken_as_resolved": "4%"}, "mean coordination number": {"bar": "missed, with an error in a change of 13% (15% among films), against a bar of 10% and 69% for predicting no change", "least_change_taken_as_resolved": "17%"}}}, "atoms_in_the_cell": {"Ge": 4, "O": 70, "Ta": 16, "Ti": 11}, "density_g_per_cm3": 6.072, "youngs_modulus_gpa": 94.052, "mean_coordination": 5.323, "mean_bond_length_angstrom": 1.925, "formation_energy_ev_per_atom": -2.948, "static_dielectric_constant": 19.544, "refractive_index": 2.144, "tauc_gap_ev": 4.445, "bulk_modulus_gpa": 71.963, "shear_modulus_gpa": 36.677, "electronic_dielectric_constant": 4.394, "hse06_gap_between_levels_at_gamma_ev": 4.389, "failures": [], "structure_from_the_learned_potential": {"cubic_cell_side_angstrom": 10.995, "positions_angstrom": {"Ge": [[6.102, 1.333, 5.032], [9.473, 6.618, 4.009], [2.013, 2.048, 1.125], [9.392, 5.625, 10.261]], "O": [[2.192, 6.757, 4.917], [2.266, 1.36, 5.24], [9.848, 0.662, 7.794], [9.08, 9.802, 5.942], [10.044, 7.059, 10.956], [7.506, 1.028, 6.359], [9.384, 5.718, 5.536], [7.233, 1.109, 8.944], [5.656, 10.691, 5.455], [1.385, 7.976, 2.615], [2.777, 6.669, 7.422], [9.907, 5.468, 8.575], [0.314, 2.459, 1.264], [9.987, 3.209, 6.734], [7.179, 3.499, 7.462], [1.263, 1.606, 7.549], [1.573, 4.753, 1.866], [5.226, 7.472, 3.428], [4.608, 9.673, 9.383], [7.287, 1.168, 1.387], [7.665, 5.461, 9.992], [1.629, 9.538, 7.899], [7.083, 3.337, 0.717], [6.187, 3.824, 3.439], [2.629, 2.407, 2.732], [1.13, 10.771, 3.179], [8.295, 10.429, 0.058], [10.018, 8.25, 4.029], [7.965, 8.033, 9.67], [8.333, 8.5, 1.539], [7.9, 6.629, 3.341], [10.033, 4.388, 0.326], [3.406, 4.192, 8.51], [0.104, 1.006, 10.178], [4.338, 3.961, 1.595], [4.581, 5.454, 10.531], [0.359, 7.025, 6.831], [5.167, 7.039, 8.734], [2.574, 0.371, 1.248], [4.71, 1.542, 3.688], [2.757, 2.866, 10.791], [3.306, 6.495, 1.948], [6.639, 8.477, 5.57], [9.391, 10.712, 3.034], [4.105, 1.968, 7.943], [10.838, 5.79, 3.217], [9.024, 2.74, 9.449], [3.73, 8.627, 5.926], [2.249, 6.065, 10.25], [0.806, 3.499, 9.207], [10.393, 9.472, 9.197], [0.437, 3.234, 4.108], [7.411, 1.412, 3.851], [1.004, 9.386, 5.342], [10.867, 9.558, 0.825], [3.746, 10.004, 3.586], [4.664, 5.001, 6.565], [2.438, 0.534, 9.474], [6.495, 9.599, 2.924], [2.731, 9.136, 0.292], [5.767, 3.281, 9.62], [5.029, 0.797, 10.912], [5.92, 8.261, 0.422], [5.332, 2.672, 5.804], [1.341, 4.419, 6.408], [10.618, 0.91, 5.238], [6.452, 5.831, 1.396], [9.096, 3.631, 2.829], [6.83, 9.545, 8.057], [3.266, 4.634, 4.221]], "Ta": [[0.394, 0.004, 8.626], [5.047, 8.928, 4.626], [10.347, 10.025, 4.62], [10.623, 5.306, 6.886], [7.922, 10.386, 1.984], [6.652, 7.517, 2.131], [2.847, 0.667, 3.673], [7.471, 2.844, 2.582], [2.47, 2.444, 8.843], [1.468, 9.546, 1.643], [6.554, 1.741, 10.497], [1.908, 8.286, 6.567], [5.255, 3.474, 7.526], [9.349, 8.84, 10.627], [6.061, 8.431, 9.494], [8.534, 2.128, 7.644]], "Ti": [[2.924, 5.344, 5.926], [3.086, 5.212, 0.753], [7.285, 9.966, 6.443], [4.317, 3.466, 3.269], [10.936, 3.946, 2.582], [0.547, 2.274, 5.742], [10.589, 2.849, 10.336], [6.272, 4.828, 10.891], [3.611, 10.581, 10.511], [3.516, 6.004, 9.022], [1.889, 6.298, 3.099]]}}, "structure_relaxed_by_dft": {"cubic_cell_side_angstrom": 10.974, "positions_angstrom": {"Ge": [[6.104, 1.303, 4.913], [9.415, 6.604, 4.018], [2.063, 2.135, 1.157], [9.346, 5.581, 10.257]], "O": [[2.218, 6.707, 4.879], [2.243, 1.379, 5.247], [9.811, 0.653, 7.784], [9.115, 9.789, 5.934], [9.945, 7.04, 10.972], [7.616, 1.087, 6.09], [9.314, 5.698, 5.534], [7.047, 1.071, 8.622], [5.658, 10.664, 5.454], [1.334, 8.071, 2.59], [2.767, 6.655, 7.405], [9.976, 5.433, 8.61], [0.335, 2.45, 1.306], [9.975, 3.207, 6.766], [7.215, 3.52, 7.378], [1.244, 1.566, 7.589], [1.562, 4.791, 1.879], [5.202, 7.469, 3.398], [4.641, 9.814, 9.311], [8.008, 1.366, 1.184], [7.646, 5.335, 9.889], [1.604, 9.505, 7.929], [6.857, 3.29, 0.777], [6.233, 3.691, 3.484], [2.613, 2.478, 2.791], [1.071, 10.788, 3.144], [7.977, 10.374, 10.902], [10.006, 8.219, 4.054], [7.886, 7.906, 9.667], [8.302, 8.602, 1.549], [7.864, 6.651, 3.292], [9.886, 4.304, 0.364], [3.303, 4.16, 8.471], [0.014, 0.86, 10.236], [4.328, 4.066, 1.674], [4.541, 5.352, 10.467], [0.358, 7.017, 6.766], [5.087, 7.106, 8.765], [2.637, 0.454, 1.341], [4.673, 1.509, 3.67], [2.814, 2.955, 10.807], [3.268, 6.551, 1.954], [6.684, 8.461, 5.485], [9.355, 10.617, 3.007], [4.09, 1.917, 7.971], [10.805, 5.816, 3.215], [8.78, 2.506, 9.554], [3.742, 8.59, 5.935], [2.242, 6.109, 10.242], [0.682, 3.318, 9.365], [10.231, 9.417, 9.136], [0.452, 3.265, 4.16], [7.251, 1.196, 3.505], [1.056, 9.394, 5.311], [10.819, 9.551, 0.737], [3.692, 9.977, 3.609], [4.697, 4.992, 6.67], [2.472, 0.582, 9.62], [6.401, 9.638, 2.869], [2.808, 9.219, 0.314], [5.86, 3.193, 9.55], [5.354, 0.747, 0.077], [5.845, 8.336, 0.421], [5.345, 2.596, 5.812], [1.32, 4.409, 6.44], [10.585, 0.922, 5.21], [6.486, 5.906, 1.268], [9.109, 3.704, 2.946], [6.891, 9.47, 7.99], [3.36, 4.522, 4.369]], "Ta": [[0.335, 10.925, 8.644], [5.03, 8.921, 4.609], [10.362, 10.009, 4.574], [10.579, 5.287, 6.872], [7.835, 10.496, 1.972], [6.623, 7.564, 2.098], [2.814, 0.678, 3.668], [7.559, 2.852, 2.509], [2.469, 2.409, 8.86], [1.441, 9.617, 1.576], [6.858, 1.658, 10.368], [1.9, 8.27, 6.564], [5.281, 3.404, 7.536], [9.222, 8.815, 10.614], [6.034, 8.484, 9.473], [8.467, 2.084, 7.546]], "Ti": [[2.947, 5.296, 5.976], [3.075, 5.246, 0.778], [7.318, 9.925, 6.374], [4.357, 3.453, 3.309], [10.942, 3.952, 2.625], [0.549, 2.26, 5.776], [10.433, 2.69, 10.44], [6.239, 4.78, 10.828], [3.773, 10.652, 10.58], [3.493, 5.985, 9.006], [1.813, 6.404, 3.08]]}}, "run_times": ["melt and quench on the learned potential PET-MAD-S 1.6 (with VASP's single points, to correct its pressure), 6 runs (98 to 101 atoms): 6,969 to 10,234 s each on 4 vCPUs (AMD EPYC).", "r²SCAN+rVV10 relaxation in VASP, 6 runs (98 to 101 atoms): 642 to 6,403 s each on 16 vCPUs (AMD EPYC, Intel Xeon).", "r²SCAN response to a field in VASP, 4 runs (98 to 101 atoms): 1,176 to 2,462 s each on 16 vCPUs (AMD EPYC, Intel Xeon).", "r²SCAN response to a field in VASP (again, by damped steps, as the Born charges had missed their sum rule) (98 atoms): 3,397 s on 16 vCPUs (AMD EPYC).", "r²SCAN+rVV10 force constants in VASP, 4 runs (98 to 101 atoms): 1,155 to 1,377 s each on 16 vCPUs (AMD EPYC, Intel Xeon).", "r²SCAN+rVV10 elastic constants in VASP, 6 runs (98 to 101 atoms): 2,179 to 3,060 s each on 16 vCPUs (AMD EPYC, Intel Xeon).", "HSE06 levels in VASP, 4 runs (98 to 101 atoms): 198 to 370 s each on 16 vCPUs (AMD EPYC, Intel Xeon).", "r²SCAN optical spectrum in VASP, 4 runs (98 to 101 atoms): 624 to 917 s each on 16 vCPUs (AMD EPYC, Intel Xeon)."]}